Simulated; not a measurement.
{"material": "amorphous SiO₂/largely crystalline HfO₂ with an oxide layer of 50% Al and 50% Sc", "family": "dipole layers between amorphous silica and largely crystalline hafnia", "design": {"dopant": "Sc", "codopant": "Al", "share": 50}, "added_cations_1e14_per_cm2": {"Al": 3.63, "Sc": 3.63}, "method": "Learned potentials made this structure. NEP89 quenched the two films, and PET-MAD relaxed them, and then, with every mass set to 25 u, melted the middle of the stack at 5000 K, held it at 3200 K for 4.5 ps, cooled it to 1400 K in 9 ps and then to 100 K, and relaxed it. r²SCAN at 500 eV (PAW, Γ point, dipole correction) then relaxed it for up to 12 steps, towards 0.12 eV/Å. Atoms tagged 0 stayed where the potentials put them, and those tagged 2 moved as one body. The undoped stacks' and crystalline oxides' values were calculated beforehand in the DFT code, with the same PAW files. A threshold shift is the vacuum step of a blank, which is the same stack with a layer of HfO₂, less this stack's.", "check_against_measurements": "This method missed its check: for six elements, differences between mean shifts were 0.32 V off, where 0.25 was allowed and predicting no change gives 0.44. That supports a large change's direction, and not its size. The other quantities are unchecked. Measured with Al alone, in other stacks: +40 mV for each 10¹⁴/cm² (Suarez-Segovia et al., IEEE Electron Device Letters), and +0.12 V for 0.56 nm of its oxide (Zheng et al., IEEE Transactions on Electron Devices, 2022). Measured with Sc alone, in other stacks: −0.05 V for a whole film of its oxide, with fixed charge taken out (Adachi et al., ECS Transactions 11(4), 157, 2007).", "limits": "There is no silicon channel, gate metal or fixed charge, and the layer was put at the interface by hand. The potentials have no explicit long-range electrostatics. PET-MAD's energies favour large dipoles more than r²SCAN's do, so it probably exaggerates differences between layers. The slab's free faces can set its gap. The melt's height is fixed by an assumed volume for each oxide, which the added thickness mostly repeats.", "note": "This is one small glass. Its step scatters from glass to glass by 0.6 to 1.2 V, depending on the layer, so only the mean of many is a prediction. A state's shares are as the DFT code divides it among the atoms, and another division would give other shares.", "zero_of_the_shifts": "The blank only adds HfO₂ to HfO₂, which should shift nothing, yet its vacuum step lies 0.26 ± 0.05 V from that of the stack with no layer, for an unknown cause. So the zero of these shifts is unsure by about that much, and those from the blank were mostly more negative than the measured ones. This layer's mean shift is negative from the blank and positive from the stack with no layer, so the calculation doesn't show which way it moves a threshold.", "threshold_shift_of_all_cells_V": {"mean": -0.108, "standard_error": 0.071, "cells": 127, "mean_from_the_stack_with_no_layer": 0.156}, "r2SCAN": {"vacuum_step_hafnia_less_silica_eV": -2.352, "slab_gap_eV": 3.825, "highest_filled_state_shares": {"Si": 0.03, "O": 0.94, "Hf": 0.0, "Al": 0.0, "Sc": 0.02}, "lowest_empty_state_shares": {"Si": 0.0, "O": 0.39, "Hf": 0.61, "Al": 0.0, "Sc": 0.0}, "threshold_shift_V": 0.574, "largest_force_left_eV_per_angstrom": 0.115, "dopants": {"Al": {"effective_coordination_number": 4.19, "oxygen_bond_angstrom": 1.794, "share_of_its_oxygens_on_Si": 0.27, "share_of_its_oxygens_on_Hf": 0.73}, "Sc": {"effective_coordination_number": 4.57, "oxygen_bond_angstrom": 2.076, "share_of_its_oxygens_on_Si": 0.57, "share_of_its_oxygens_on_Hf": 0.5}}, "Si_O_Si_bridges": 41, "oxygens_on_one_Si": 14, "O_O_bonds": 0}, "structure_from_the_learned_potentials": {"cell_angstrom": [10.5, 10.5, 29.0], "elements": "Si O O Si O O O O O O O O O O Si O O O O Si O Si O Si O O O Si O O Si O Si Si O O O O O Si O O Si Si Si Si Si O O O O O O Si Si O O O Si Si Si Si O O O O O O Si Si O O O O O Hf O O Hf Hf O O O Hf Hf O Hf O Hf O O Hf O O O O O O O O O O Hf Hf O Hf O Hf Hf Hf O O Hf O O O O O O O O Hf O O O O O O Hf O O Hf O Hf Hf O Hf O Hf Hf Hf O O O Al O O O Al O O Sc Sc O O Al Sc Al O Sc O O O O", "tags": "01100000110010110111111101010010011001101110101111100110110000110000011012222112121222122211122222122121112111112111221112112121122211112221212211111111111111111111", "positions_angstrom": [[5.218, 5.362, 8.263], [0.283, 8.124, 12.809], [8.385, 3.74, 9.693], [4.324, 3.213, 6.374], [1.137, 1.319, 6.19], [6.629, 0.207, 6.392], [0.399, 10.289, 8.344], [4.559, 6.758, 7.704], [1.855, 2.296, 10.707], [1.533, 10.271, 11.788], [2.836, 3.386, 5.732], [2.194, 7.564, 6.92], [0.952, 8.306, 10.189], [7.838, 1.337, 8.51], [1.011, 2.898, 9.468], [9.25, 6.114, 10.484], [4.456, 1.588, 6.503], [9.167, 9.478, 10.176], [6.555, 5.513, 12.374], [7.592, 3.369, 14.663], [5.386, 5.287, 9.891], [4.4, 9.819, 9.667], [3.677, 0.472, 10.497], [3.753, 0.337, 13.882], [0.028, 6.51, 5.772], [7.562, 9.376, 15.632], [10.154, 7.907, 7.925], [1.362, 8.65, 11.725], [5.563, 3.87, 5.498], [4.366, 4.037, 7.797], [2.489, 1.01, 11.404], [4.326, 9.26, 6.552], [7.028, 4.199, 6.2], [9.495, 4.946, 9.432], [9.378, 10.282, 12.853], [3.38, 8.829, 8.916], [7.637, 2.713, 6.408], [7.093, 9.81, 11.957], [4.623, 9.911, 12.95], [1.472, 2.885, 6.469], [3.939, 5.634, 12.073], [8.331, 7.381, 13.04], [6.926, 6.683, 13.453], [0.607, 7.782, 6.602], [2.648, 6.274, 12.786], [0.201, 0.11, 6.723], [8.557, 10.334, 11.478], [5.192, 3.367, 11.912], [10.204, 1.988, 9.274], [4.815, 1.354, 14.603], [5.781, 7.788, 13.162], [1.792, 2.91, 8.06], [9.182, 0.542, 6.411], [5.279, 4.935, 11.505], [8.645, 2.14, 9.647], [9.522, 5.233, 7.821], [3.107, 1.464, 12.859], [2.688, 7.828, 12.159], [10.381, 8.952, 9.157], [7.81, 1.194, 6.908], [5.103, 0.162, 6.944], [3.623, 8.076, 7.491], [0.496, 4.379, 9.799], [8.352, 1.389, 11.034], [5.194, 0.178, 8.552], [0.514, 9.245, 5.888], [6.644, 5.122, 7.495], [0.252, 3.848, 5.996], [9.777, 5.136, 6.234], [5.712, 9.039, 12.157], [1.24, 5.558, 12.456], [8.309, 4.967, 5.512], [0.252, 10.25, 19.75], [5.495, 8.61, 21.677], [5.496, 5.89, 21.493], [1.998, 7.145, 23.074], [1.997, 5.891, 21.493], [2.744, 10.067, 14.861], [8.914, 6.386, 19.406], [5.493, 1.89, 23.066], [8.639, 4.434, 14.01], [3.743, 0.596, 23.431], [3.8, 10.002, 19.849], [7.244, 9.727, 21.963], [0.245, 4.482, 21.98], [1.992, 3.365, 21.684], [2.078, 3.775, 15.541], [7.241, 3.037, 23.5], [8.992, 1.89, 23.069], [8.994, 3.368, 21.688], [0.203, 4.486, 16.143], [0.197, 8.886, 17.954], [6.995, 7.243, 18.952], [7.244, 8.291, 23.496], [1.988, 0.641, 21.479], [8.999, 5.896, 21.499], [8.991, 0.643, 21.48], [1.997, 8.612, 21.676], [0.149, 4.925, 19.808], [0.242, 3.036, 23.502], [5.493, 0.639, 21.479], [8.91, 5.055, 17.927], [3.744, 4.48, 21.973], [2.218, 0.684, 19.37], [1.568, 2.533, 18.818], [5.406, 5.96, 19.359], [3.746, 8.293, 23.495], [1.988, 6.405, 19.228], [7.424, 3.472, 18.256], [0.186, 3.858, 18.094], [10.145, 6.906, 14.952], [5.77, 4.752, 17.723], [5.495, 7.143, 23.075], [3.825, 7.112, 19.175], [0.194, 7.512, 19.554], [5.217, 8.818, 10.635], [7.241, 0.595, 23.436], [3.748, 5.848, 23.448], [6.146, 2.187, 17.127], [9.09, 7.543, 17.515], [9.279, 2.432, 18.396], [3.746, 9.728, 21.959], [7.082, 1.932, 19.565], [3.809, 4.569, 19.829], [7.246, 5.848, 23.453], [7.866, 3.792, 16.232], [8.996, 8.614, 21.685], [1.743, 10.338, 17.622], [8.819, 0.769, 19.457], [5.495, 3.364, 21.681], [0.253, 5.849, 23.456], [1.991, 1.89, 23.067], [7.282, 4.784, 19.879], [5.483, 0.629, 19.246], [7.427, 8.851, 17.597], [1.563, 7.48, 17.381], [0.246, 9.73, 21.961], [0.24, 0.595, 23.436], [8.998, 7.146, 23.081], [8.904, 5.629, 15.795], [7.244, 4.482, 21.978], [3.94, 1.907, 19.056], [3.742, 3.037, 23.496], [0.25, 8.292, 23.495], [5.336, 3.615, 16.393], [7.276, 9.883, 19.771], [5.897, 3.707, 14.667], [7.674, 1.782, 14.547], [4.621, 2.928, 13.494], [0.288, 9.419, 15.734], [5.828, 10.102, 17.536], [9.253, 8.89, 14.171], [9.907, 6.227, 12.341], [2.042, 4.855, 17.953], [7.13, 6.374, 15.058], [1.486, 0.256, 15.896], [1.447, 7.63, 15.331], [3.168, 3.465, 18.565], [1.386, 1.973, 15.724], [6.507, 0.661, 15.669], [8.975, 10.122, 17.83], [3.208, 3.752, 14.045], [3.648, 3.422, 16.785], [2.679, 6.412, 14.441]]}, "structure_after_r2SCAN": {"cell_angstrom": [10.5, 10.5, 29.0], "elements": "Si O O Si O O O O O O O O O O Si O O O O Si O Si O Si O O O Si O O Si O Si Si O O O O O Si O O Si Si Si Si Si O O O O O O Si Si O O O Si Si Si Si O O O O O O Si Si O O O O O Hf O O Hf Hf O O O Hf Hf O Hf O Hf O O Hf O O O O O O O O O O Hf Hf O Hf O Hf Hf Hf O O Hf O O O O O O O O Hf O O O O O O Hf O O Hf O Hf Hf O Hf O Hf Hf Hf O O O Al O O O Al O O Sc Sc O O Al Sc Al O Sc O O O O", "tags": "01100000110010110111111101010010011001101110101111100110110000110000011012222112121222122211122222122121112111112111221112112121122211112221212211111111111111111111", "positions_angstrom": [[5.218, 5.362, 8.263], [0.473, 8.247, 12.938], [8.353, 3.772, 9.686], [4.324, 3.213, 6.374], [1.137, 1.319, 6.19], [6.629, 0.207, 6.392], [0.399, 10.289, 8.344], [4.559, 6.758, 7.704], [1.866, 2.383, 10.686], [1.61, 10.385, 11.799], [2.836, 3.386, 5.732], [2.194, 7.564, 6.92], [0.915, 8.349, 10.268], [7.838, 1.337, 8.51], [0.991, 2.942, 9.452], [9.214, 6.197, 10.389], [4.456, 1.588, 6.503], [9.136, 9.494, 10.108], [6.688, 5.646, 12.24], [7.804, 3.584, 14.407], [5.455, 5.388, 9.846], [4.402, 9.828, 9.646], [3.681, 0.507, 10.436], [3.908, 0.506, 13.768], [0.028, 6.51, 5.772], [7.699, 9.692, 15.478], [10.154, 7.907, 7.925], [1.441, 8.775, 11.75], [5.563, 3.87, 5.498], [4.366, 4.037, 7.797], [2.546, 1.116, 11.352], [4.326, 9.26, 6.552], [7.028, 4.199, 6.2], [9.459, 4.964, 9.406], [9.537, 10.381, 12.697], [3.38, 8.829, 8.916], [7.637, 2.713, 6.408], [7.211, 9.8, 11.973], [4.742, 10.016, 12.89], [1.472, 2.885, 6.469], [4.075, 5.805, 11.994], [8.499, 7.42, 13.093], [7.018, 6.776, 13.363], [0.607, 7.782, 6.602], [2.746, 6.385, 12.676], [0.201, 0.11, 6.723], [8.61, 10.388, 11.403], [5.349, 3.474, 11.754], [10.191, 2.018, 9.28], [4.979, 1.532, 14.457], [5.864, 7.865, 13.111], [1.792, 2.91, 8.06], [9.182, 0.542, 6.411], [5.391, 5.052, 11.429], [8.623, 2.176, 9.625], [9.522, 5.233, 7.821], [3.268, 1.614, 12.74], [2.799, 7.969, 12.132], [10.381, 8.952, 9.157], [7.81, 1.194, 6.908], [5.103, 0.162, 6.944], [3.623, 8.076, 7.491], [0.453, 4.411, 9.814], [8.306, 1.434, 11.01], [5.194, 0.178, 8.552], [0.514, 9.245, 5.888], [6.644, 5.122, 7.495], [0.252, 3.848, 5.996], [9.777, 5.136, 6.234], [5.791, 9.105, 12.105], [1.343, 5.696, 12.277], [8.309, 4.967, 5.512], [0.48, 10.843, 19.471], [5.734, 9.254, 21.36], [5.736, 6.534, 21.176], [2.238, 7.789, 22.757], [2.237, 6.535, 21.176], [2.847, 10.287, 14.725], [9.214, 6.932, 19.097], [5.732, 2.534, 22.749], [8.834, 4.648, 13.697], [3.982, 1.24, 23.114], [4.046, 10.648, 19.536], [7.483, 10.371, 21.646], [0.485, 5.126, 21.663], [2.232, 4.009, 21.367], [2.326, 4.302, 15.212], [7.481, 3.681, 23.183], [9.231, 2.534, 22.751], [9.234, 4.012, 21.37], [0.35, 4.803, 15.77], [0.435, 9.458, 17.726], [7.193, 7.784, 18.737], [7.483, 8.935, 23.179], [2.228, 1.285, 21.162], [9.238, 6.54, 21.182], [9.231, 1.287, 21.162], [2.236, 9.256, 21.359], [0.358, 5.513, 19.466], [0.482, 3.68, 23.185], [5.732, 1.283, 21.161], [9.118, 5.62, 17.541], [3.984, 5.124, 21.656], [2.455, 1.302, 19.059], [1.793, 3.139, 18.52], [5.639, 6.515, 19.034], [3.986, 8.937, 23.178], [2.275, 6.98, 18.864], [7.66, 4.003, 18.014], [0.411, 4.417, 17.75], [10.255, 7.405, 15.141], [6.009, 5.223, 17.456], [5.735, 7.787, 22.758], [4.107, 7.706, 18.805], [0.538, 8.081, 19.317], [5.277, 8.874, 10.603], [7.481, 1.239, 23.118], [3.988, 6.492, 23.13], [6.309, 2.608, 17.006], [9.312, 8.216, 17.505], [9.528, 3.027, 18.164], [3.985, 10.372, 21.642], [7.347, 2.522, 19.348], [3.96, 5.206, 19.494], [7.485, 6.492, 23.136], [8.074, 4.049, 15.97], [9.235, 9.258, 21.368], [1.942, 10.927, 17.352], [9.079, 1.354, 19.141], [5.735, 4.008, 21.364], [0.492, 6.493, 23.139], [2.231, 2.534, 22.75], [7.557, 5.365, 19.578], [5.713, 1.295, 18.895], [7.627, 9.397, 17.513], [1.825, 8.074, 17.101], [0.486, 10.374, 21.644], [0.48, 1.239, 23.119], [9.237, 7.79, 22.764], [9.074, 5.886, 15.426], [7.484, 5.126, 21.661], [4.151, 2.549, 18.79], [3.982, 3.681, 23.179], [0.489, 8.936, 23.178], [5.594, 4.04, 16.156], [7.506, 10.482, 19.469], [6.108, 3.865, 14.431], [7.917, 2.004, 14.315], [4.79, 3.042, 13.325], [0.411, 9.91, 15.528], [5.991, 10.586, 17.296], [9.342, 9.15, 14.16], [9.991, 6.323, 12.157], [2.242, 5.428, 17.547], [7.135, 6.417, 14.948], [1.624, 0.739, 15.627], [1.611, 8.105, 15.05], [3.371, 4.066, 18.228], [1.66, 2.438, 15.411], [6.701, 0.983, 15.49], [9.18, 10.747, 17.517], [3.427, 3.976, 13.743], [3.892, 3.957, 16.479], [2.654, 6.468, 14.354]]}, "run_times": ["melt and quench of 2 cells with the learned potential PET-MAD, 64 runs (164 atoms): 2,060 to 5,225 s each on 4 vCPUs (AMD EPYC, Intel Xeon).", "r²SCAN relaxation, 128 runs (164 atoms): 98 to 963 s each on 16 vCPUs (AMD EPYC, Intel Xeon).", "HSE06 single point, 4 runs (164 atoms): 377 to 1,376 s each on 16 vCPUs (AMD EPYC, Intel Xeon)."]}